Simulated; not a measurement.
{"formula": "BaZnAsF", "space_group": "P4/nmm", "property": "Seebeck coefficient against doping and temperature", "of": {"carriers": "holes"}, "method": {"name": "Boltzmann equation at a constant relaxation time, on HSE06's bands with spin–orbit coupling, as our own script fitted them to its levels and r²SCAN's", "program": "The DFT code and BoltzTraP2 26.3.1", "known_error": "In our tests on 16 doped crystals with gaps under 1 eV in r²SCAN, it missed 66 measured coefficients by 20 μV/K in the median, and nine in ten by under 70. Our checks add no k-points between the lines that a note describes, so a value can occasionally be off by several times what they show, above all where many bands cross near an edge, as in a supercell."}, "notes": ["Each mass is that of one parabolic band with as many holes and the same conductivity or Seebeck coefficient. Those are of the holes alone, and count the undoped crystal's own among them.", "While one sign of carrier conducts, the coefficient depends on how the relaxation time changes with energy, and not on its length. The second set of values has scattering in proportion to the density of states, which in doped crystals missed measurements by more, nearly always falling short, and sometimes had the wrong sign.", "Doping only moves the Fermi level in the static crystal's bands, which is crude at 10²¹ per cm³. Phonon drag and polarons are left out, and whether the crystal can be so doped or so heated isn't calculated."], "caution": "Some of these results are doubtful; see the notes after them.", "values": {"net_doping_per_cm3": [1e+18, 1e+19, 1e+20, 1e+21], "seebeck_coefficient_microvolt_per_K": {"300 K": [488, 291, 120, 44], "600 K": [592, 396, 212, 77], "900 K": [516, 457, 268, 101]}, "seebeck_coefficient_with_scattering_by_density_of_states_microvolt_per_K": {"300 K": [453, 256, 75, 37], "600 K": [534, 337, 152, 59], "900 K": [124, 390, 209, 76]}, "seebeck_coefficient_by_axis_microvolt_per_K": {"a": {"300 K": [488, 291, 120, 44], "600 K": [592, 396, 212, 77], "900 K": [518, 457, 268, 101]}, "c": {"300 K": [null, null, null, null], "600 K": [null, null, null, null], "900 K": [null, null, null, null]}}, "conductivity_over_relaxation_time_1e18_per_ohm_m_s": {"300 K": [0.051, 0.5, 4.4, 40], "600 K": [0.044, 0.44, 4.2, 39], "900 K": [0.048, 0.41, 4.0, 38]}, "conductivity_over_relaxation_time_by_axis_1e18_per_ohm_m_s": {"a": {"300 K": [0.077, 0.76, 6.6, 59], "600 K": [0.066, 0.66, 6.3, 59], "900 K": [0.071, 0.62, 6.1, 57]}, "c": {"300 K": [null, null, null, null], "600 K": [null, null, null, null], "900 K": [null, null, null, null]}}, "undoped_seebeck_coefficient_microvolt_per_K": {"600 K": -356, "900 K": -238}, "undoped_seebeck_coefficient_with_scattering_by_density_of_states_microvolt_per_K": {"600 K": -713, "900 K": -506}, "undoped_seebeck_coefficient_by_axis_microvolt_per_K": {"a": {"600 K": -348, "900 K": -234}, "c": {"600 K": -835, "900 K": -563}}, "undoped_conductivity_over_relaxation_time_1e18_per_ohm_m_s": {"600 K": 0.00093, "900 K": 0.031}, "undoped_conductivity_over_relaxation_time_by_axis_1e18_per_ohm_m_s": {"a": {"600 K": 0.0014, "900 K": 0.046}, "c": {"600 K": 4.9e-05, "900 K": 0.0013}}, "undoped_carriers_of_each_sign_per_cm3": {"600 K": 5900000000000000.0, "900 K": 2.1e+17}, "fermi_level_below_the_valence_band_top_eV": {"300 K": [-0.09, -0.03, 0.06, 0.28], "600 K": [-0.23, -0.11, 0.02, 0.28], "900 K": [-0.4, -0.22, -0.03, 0.26]}, "conductivity_mass_in_electron_masses": {"300 K": [0.55, 0.56, 0.64, 0.71], "600 K": [0.64, 0.64, 0.68, 0.72], "900 K": [0.68, 0.69, 0.7, 0.74]}, "seebeck_mass_in_electron_masses": {"300 K": [0.95, 0.95, 0.97, 1.5], "600 K": [1.1, 1.1, 1.1, 1.3], "900 K": [1.2, 1.2, 1.2, 1.2]}, "highest_power_factor_over_relaxation_time_1e10_W_per_m_K2_s": {"300 K": 8.7, "600 K": 26, "900 K": 44}, "doping_at_that_power_factor_per_cm3": {"300 K": 7e+20, "600 K": 6e+20, "900 K": 6e+20}, "seebeck_coefficient_at_that_power_factor_microvolt_per_K": {"300 K": 57, "600 K": 109, "900 K": 142}, "with_a_coefficient_of_at_least_100_microvolt_per_K": {"highest_power_factor_over_relaxation_time_1e10_W_per_m_K2_s": {"300 K": 6.5}, "doping_at_that_power_factor_per_cm3": {"300 K": 2e+20}, "seebeck_coefficient_at_that_power_factor_microvolt_per_K": {"300 K": 101}}, "gap_of_these_bands_eV": 0.91}, "structure": {"origin_choice": 2, "cell": {"a": 4.234, "c": 9.565}, "sites": [["Ba", "2c", 0.25, 0.25, 0.3366], ["Zn", "2a", 0.75, 0.25, 0], ["As", "2c", 0.25, 0.25, 0.8455], ["F", "2b", 0.75, 0.25, 0.5]], "relaxed_in": "r²SCAN", "starting_structure": "a calculated one from the Materials Project"}, "ground_state": {"method": "r²SCAN", "program": "dft", "energy_above_hull_meV_per_atom": 0, "magnetic_order": "none"}, "notes_on_the_results": {"notes": ["The bands are r²SCAN's, corrected by a fit to HSE06's own levels at 42 k-points. Near the edges the fit misses a point that is left out of it by about 2 meV, on average.", "The bands have a gap of 0.91 eV, against a gap of 0.50 eV in r²SCAN with spin–orbit coupling. HSE06 was made self-consistent on a thin k-mesh, which can widen a narrow gap by about 0.05 eV.", "Within 0.3 eV of their top, the valence bands have maxima at Γ (one valley) and at Γ (one valley, 0.20 eV lower).", "The sums count the calculated bands' states within 1.2 eV of the band edges, with BoltzTraP2's limit on the Fermi function's argument (fd._FD_XMAX) set to 60. For the second set, our script finds the mean squared velocity at each energy in bins of 0.005 meV, on up to eight randomly shifted k-meshes.", "BoltzTraP2 interpolated the bands from 467 k-points that symmetry leaves distinct, and misses further points near the edges by about 1 meV. The crystal's lattice planes lie up to 9.6 Å apart, so each k-point near a band edge was put on a line of 16 across the zone, at right angles to those planes. As a check, the sums were repeated with lines of half as many, and with a Fourier series that is smoother from one line to the next, each time with other random shifts. That changes the given tables of Seebeck coefficients and conductivities by 4% or less, with a coefficient's size taken as at least 86 μV/K and at most 500. Any that it changes by over 5%, or doesn't give, is null, as is an axis's coefficient wherever its conductivity is. So is any mass or power factor that rests on one, or itself changes by over 10%, or whose best doping isn't settled. The values along an axis are null wherever it conducts under 2% as well as the best, since the fit's errors of a few meV can exceed the bands' own dispersion along it.", "The undoped crystal's own electrons and holes change the coefficient by 10 μV/K or more up to 10¹⁸ per cm³ at 900 K, and the second set's often at heavier doping and lower temperature too. Those values hang on the gap, and on giving electrons and holes the same relaxation time.", "The undoped values hang on the gap, and the coefficient above all on the assumption that electrons and holes have the same relaxation time. At 600 K they hold only for a perfect crystal, since a real one's defects can outnumber so few carriers. At 300 K so few carriers cross the gap that they aren't given.", "The values without an axis are for grains of all orientations side by side. It can conduct under 5% as well along c as it does at best, so the coefficient there is of little use, and a few carriers of the other sign can set it.", "The highest power factor is sought among the dopings of 10¹⁷ to 10²¹ per cm³ that give the coefficient the carriers' own sign, and leave the Fermi level within 0.5 eV of the gap. At 300 K its coefficient is under 100 μV/K in size, so the carriers' own conduction of heat would leave a poor thermoelectric.", "The remaining notes are on the crystal's structure and ground state.", "At its size, the gap in r²SCAN is typically 20 to 40% too narrow, by our tests, and can be under half the real one."]}, "run_times": {"this_property": ["r²SCAN+SOC single point with band energies, 5 runs (8 atoms, 100 k-points): from 26 s (bands at 40 k-points) to 2.9 min (bands at 134 k-points) on 16 vCPUs (Intel Xeon), summing to 8.0 min.", "r²SCAN+SOC single point with band energies, 2 runs (8 atoms, 100 k-points): 41 s (bands at 7 k-points) and 43 s (bands at 10 k-points) on 4 vCPUs (Intel Xeon).", "Gaussian-process model of a hybrid's correction to the bands, 3 runs: 1 to 3 s each on 4 vCPUs, summing to 5 s.", "HSE06+SOC single point with band energies, 2 runs (8 atoms, 32 k-points, light settings): 4.3 min (bands at 14 k-points) and 8.9 min (bands at 18 k-points) on 16 vCPUs.", "BoltzTraP2, band interpolation and Boltzmann transport, 3 runs (8 atoms, 5 bands): from 17 s to 31 s (both of those: 467 irreducible k-points) on 4 vCPUs (AMD EPYC), summing to 70 s.", "BoltzTraP2, band interpolation and search for valleys (8 atoms, 5 bands, 205 irreducible k-points): 12 s on 4 vCPUs (AMD EPYC).", "Together these used 5.9 vCPU-hours."]}}